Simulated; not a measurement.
{"formula": "C8H24La2O20P4", "space_group": "P-1", "property": "Bader charges", "method": {"name": "r²SCAN+rVV10, with Bader's analysis of the density", "program": "our DFT code", "known_error": "In our tests on over 100 crystals, our DFT code's and VASP's mean charges of an element differed by 0.01 e in the median, and by about 0.3 e at most, in perchlorates, where our DFT code's match a calculation with all the electrons."}, "notes": ["Sites are numbered by element in the order of the structure's list, and are given only where an element's atoms differ by 0.05 e or more.", "A Bader charge is not an oxidation state: in a salt it's usually smaller, and in an alloy it also counts how the atoms share the space.", "Our own script averages the atoms' charges, and gives any maximum of the density on a bond between two like atoms of a non-metal or metalloid to those atoms.", "The remaining notes are on the crystal's structure and ground state.", "The gap in r²SCAN+rVV10 is typically 20 to 30% too narrow, by our tests."], "values": {"mean_charges_e": {"La": 2.33, "H": 0.5, "C": -0.35, "P": 3.65, "O": -1.42}, "charges_of_unlike_sites_e": {"H1": 0.64, "H2": 0.63, "H3": 0.6, "H4": 0.67, "H5": 0.08, "H6": 0.07, "H7": 0.63, "H8": 0.63, "H9": 0.65, "H10": 0.64, "H11": 0.63, "H12": 0.1, "C1": -0.06, "C2": -0.05, "C3": -1.26, "C4": -0.02, "O1": -1.25, "O2": -1.54, "O3": -1.54, "O4": -1.54, "O5": -1.5, "O6": -1.24, "O7": -1.27, "O8": -1.53, "O9": -1.27, "O10": -1.54}, "mean_basin_volumes_Å3": {"La": 18.3, "H": 2.9, "C": 11.1, "P": 3.4, "O": 17.3}}, "structure": {"cell": {"a": 6.216, "b": 9.733, "c": 10.36, "alpha": 98.67, "beta": 103.69, "gamma": 108.49}, "sites": [["La", "2i", 0.2371, 0.0268, 0.339], ["H", "2i", 0.0905, 0.6762, 0.7957], ["H", "2i", 0.1078, 0.3627, 0.343], ["H", "2i", 0.2155, 0.2271, 0.1024], ["H", "2i", 0.092, 0.5179, 0.6603], ["H", "2i", 0.0902, 0.3351, 0.8599], ["H", "2i", 0.1604, 0.4918, 0.0863], ["H", "2i", 0.2708, 0.9152, 0.8729], ["H", "2i", 0.2548, 0.7746, 0.5237], ["H", "2i", 0.3188, 0.8512, 1.0043], ["H", "2i", 0.4178, 0.1626, 0.1171], ["H", "2i", 0.3477, 0.6655, 0.5978], ["H", "2i", 0.4087, 0.6355, 0.2983], ["C", "2i", 0.2708, 0.4065, 0.9205], ["C", "2i", 0.3096, 0.4957, 0.0482], ["C", "2i", 0.4311, 0.3169, 0.7321], ["C", "2i", 0.4616, 0.41, 0.8701], ["P", "2i", 0.1826, 0.3139, 0.5961], ["P", "2i", 0.4073, 0.1255, 0.733], ["O", "2i", 0.0356, 0.4095, 0.2761], ["O", "2i", 0.0475, 0.7793, 0.3819], ["O", "2i", 0.1903, 0.0487, 0.7763], ["O", "2i", 0.2075, 0.2598, 0.4572], ["O", "2i", 0.1993, 0.4793, 0.6102], ["O", "2i", 0.2669, 0.1527, 0.1375], ["O", "2i", 0.3051, 0.8328, 0.9055], ["O", "2i", 0.3617, 0.8747, 0.1735], ["O", "2i", 0.3672, 0.7699, 0.6058], ["O", "2i", 0.388, 0.0534, 0.5861]], "relaxed_in": "r²SCAN+rVV10", "starting_structure": "a measured one from the Crystallography Open Database"}, "ground_state": {"method": "r²SCAN+rVV10", "program": "our DFT code", "energy_above_hull_meV_per_atom": 81, "magnetic_order": "none"}, "run_times": {"this_property": ["Our DFT code, r²SCAN+rVV10 single point with Bader charges (58 atoms, 72 k-points): 32 s on 16 vCPUs (AMD EPYC)."]}}